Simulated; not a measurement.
{"formula": "CoPt3Te8", "space_group": "C2/m", "property": "electric field gradients and quadrupole couplings", "method": {"name": "r²SCAN+rVV10", "program": "dft", "known_error": "These runs use's own PAW data, which differ from the ground state's."}, "notes": ["The gradients are for atoms at rest. Vzz is the tensor's principal value of largest size. A coupling is the size of eQVzz/h, for the isotope's tabulated quadrupole moment Q (Stone, IAEA, INDC(NDS)-0833, 2021). A site's number counts its element's sites in the structure's order.", "Spin–orbit coupling is left out, which can move the gradients at and beside Pt and Te. In our tests it moved some heavy elements' by next to nothing, and Bi's in Bi₂Se₃ by over half."], "caution": "Some of these results are doubtful; see the notes after them.", "structure": {"cell": {"a": 10.661, "b": 7.97, "c": 8.733, "beta": 127.8}, "sites": [["Co", "2a", 0, 0, 0], ["Pt", "2b", 0, 0.5, 0], ["Pt", "4f", 0.25, 0.25, 0.5], ["Te", "4i", 0.2057, 0, 0.6659], ["Te", "4i", 0.2853, 0, 0.3204], ["Te", "8j", 0.045, 0.2395, 0.8414]], "relaxed_in": "r²SCAN+rVV10", "starting_structure": "a guess, made by putting other elements into another crystal's structure, and relaxing or resizing it with learned potentials"}, "values": {"sites": {"Co": {"Vzz_1e21_V_per_m2": 2.04, "asymmetry": 0.2, "isotope": "59Co", "quadrupole_coupling_size_MHz": 20.8, "highest_NQR_line_MHz": 4.43}, "Pt1": {"Vzz_1e21_V_per_m2": 8.21, "asymmetry": 0.35, "Vzz_axis": "along a"}, "Pt2": {"Vzz_1e21_V_per_m2": 8.16, "asymmetry": 0.34, "Vzz_axis": "along a"}, "Te1": {"Vzz_1e21_V_per_m2": null}, "Te2": {"Vzz_1e21_V_per_m2": -15.8, "asymmetry": 0.02}, "Te3": {"Vzz_1e21_V_per_m2": -16.2, "asymmetry": 0.1}}}, "ground_state": {"method": "r²SCAN+rVV10", "program": "dft", "energy_above_hull_meV_per_atom": 0, "magnetic_order": "none"}, "notes_on_the_results": {"notes": ["In 10²¹ V/m², Vzz comes out as −0.54 (asymmetry 0.47) at Te1. That isn't given as a value, since it changes much with the k-points.", "By Löwdin's projections in the DFT code, Pt1's d orbitals hold 8.92 electrons, and dxy + dx²−y² − (dxz + dyz)/2 − dz² is −0.04, with z along the axis of Vzz; Pt2's d orbitals hold 8.92 electrons, and dxy + dx²−y² − (dxz + dyz)/2 − dz² is −0.04, with z along the axis of Vzz. These counts move charge from anions to cations, so they compare only between sites with like neighbours, and to about 0.03 electron. A positive imbalance makes Vzz more positive, but uneven p orbitals, which aren't counted, often outweigh it.", "The gradient at Pt1 and Pt2 is what is left of large parts that cancel.", "At Co, Te2 and Te3, a coarser mesh of k-points may change the gradient by up to a quarter, or by 0.04 × 10²¹ V/m² where it is small.", "We haven't compared a gradient at Pt1 and Pt2 with measurement, so the known error doesn't cover it."]}, "run_times": {"this_property": ["r²SCAN+rVV10 single point with electric field gradients (12 atoms, 640 k-points): 50 s on 16 vCPUs (Intel Xeon).", "r²SCAN+rVV10 single point with electric field gradients on a coarser k-mesh as a check (12 atoms, 320 k-points): 73 s on 4 vCPUs (Intel Xeon).", "r²SCAN+rVV10 single point (12 atoms, 320 k-points): 32 s on 16 vCPUs (AMD EPYC).", "Together these used 27 vCPU-minutes."]}}